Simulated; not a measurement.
{"series": "Guests put into the same voids of amorphous Ta₇₅Si₂₅, in which only the guest changes", "guest": "B", "host": "amorphous Ta₇₅Si₂₅", "what": "One extra B atom, put in turn into each cell's roomiest void and the roomiest that lies 4.5 Å or more from that, and the lowest way that was found out of the place in which it comes to rest. That can be the site of a host atom, which it has pushed away. These are single hops, often uphill or with neighbours moving too, and not a path across the film.", "method": "Plane-wave PAW DFT in our DFT code, in neutral cells at the host's own lattice, with a Gaussian smearing of 0.1 eV and no vibrational terms. r²SCAN relaxed the atoms to about 0.025 eV/Å, and ran climbing-image elastic bands to 0.06, at the one k-point (¼, ¼, ¼) and without the program's default test that a top has only one unstable direction. Its energies are single points with a search for lower electronic states, on a shifted 2×2×2 mesh, with a smooth cutoff centred on 510 eV, and are extrapolated to no smearing. PBEsol and RPBE have the same structures, scaled to the host's volume in that functional, with no relaxation or search of their own, so a very low barrier can come out negative. They start from r²SCAN's state, or for a foreign guest from V to Ni afresh, with a moment on it.", "search": "The learned potential PET-MAD-S 1.6 let the guest fall, up to six times, to any lower state that it found within 2 Å or behind a barrier under 0.3 eV. It then pulled it in up to 16 directions until it rested in a well 2 Å or more away, and relaxed up to six of those paths. r²SCAN ran up to four of the lowest. From r²SCAN's start, another learned potential then made bands to up to 32 points around the guest, and r²SCAN ran up to three of the lowest. Where r²SCAN met a lower start, both searches proposed again from there, for up to six rounds in all. r²SCAN's lowest band from the last start that moves the guest 1.8 Å or more is given, with any that ends in a well preferred.", "definitions": "The solution energy is the cell's with the guest, less the host's and that of an atom of the guest's element. Where the host relaxed to a lower state once the guest was taken out, that state is the reference (host_settled_by_eV). The barrier is the path's top over its start, and the top over the element is the sum of those two. Any settling of the glass along the path counts in its top and end. An element's reference is its crystal, relaxed in each functional: α-rhombohedral B. A rate is (kT/h) exp(−barrier/kT), with that prefactor assumed, for a guest that is already at the start. It ignores the hop back, and so is no rate of diffusion. Neighbours lie within 0.45 Å of the sum of the two covalent radii. Charges and volumes are Bader's, and are null where the program warned of unstable basins at or beside the guest, and for Be, whose charges proved erratic. Moments are Hirshfeld's, and in a host that is otherwise no magnet a small one on the cell alone may be an artefact. atoms_near lists those within 3.6 Å of the guest, by their x, y and z from it in Å. band is at the one k-point, and gives each image's distance of the guest from its start in Å, and its energy in eV. Of the other bands, an unfinished one was usually stopped as too high, so its top is no saddle, and one to no well ends under 0.05 eV below its top. band's_warnings are the program's own codes. estimated_change_at_a_relaxed_volume_eV comes from the pressures and the bulk modulus, and isn't included in any value.", "lab_check": "This missed its check. It rests on three loose measurements of Cu's activation energy, with a mark of 25% on average. The last probably includes the energy of solution, and our mean top over the element is 58% under it. We found no value that we could use for amorphous Ta–N, Ta–Si–N, Ti–Si–N, W–N or a carbide. In 32 scored cases in metallic glasses the same barrier was on average 53% off, and too low in all. So these single hops' barriers and rates shouldn't be taken for those of long-range diffusion. No solution energy was checked.", "known_errors": "Sites differ, so in nitrides and carbides a case's mean solution energy has a standard error of about 0.24 eV (34% of its typical size), and its mean barrier one of 0.23 eV (18%). In other hosts those are 0.16 eV (26%) and 0.18 eV (16%). A missed path leaves a barrier too high, and a missed site leaves a solution energy too high and usually its barrier too low. A settling of the glass that no run exposed counts as binding, and leaves a solution energy too low. The later rounds of the search lowered the first round's top by over 0.1 eV in 161 of 791 voids. In 5% of hops the motion across the top is chiefly the host's, so the barrier of the guest's own step may differ. In 15 cases, a search twice as hard from another seed moved 90 solution energies by a mean of 0.24 eV (31% of their mean size): 22 down and 14 up by over 0.1 eV, and at worst by 2.0. It moved 88 barriers by a mean of 0.29 eV (22% of their mean size): 22 down and 24 up by over 0.1 eV, and at worst by 2.5. It moved those 15 cases' mean barriers by a mean of 0.16 eV (12% of their mean size). Going from the one k-point to the mesh moved 1309 barriers of voids and vacancies by a mean of 0.05 eV (5% of their mean size), and a 3×3×3 mesh then moved 16 voids' barriers by a mean of 0.02 eV (1% of their mean size). VASP's r²SCAN, on the same structures, differed from 23 barriers by a mean of 0.005 eV (0.5% of their mean size). The test of a top's order left 13 voids' barriers unchanged, 12 of them in metallic glasses. Three more, in trial cells of nitrides, gave no comparison, as the repeat found a lower start. No larger cell was tried.", "the_host": {"cells": "3 periodic cells with no surface, chosen from four or five for a low energy and no strong Bragg peak, though so small a cell can be partly ordered or demixed. Learned potentials quenched them from the melt (NEP89, under 1 GPa, at about 4 and 60 K/ps). The learned PET-MAD-S 1.6 annealed each briefly and kept whichever of 770 or more local disturbances, swaps of unlike atoms among them, lowered it, and r²SCAN relaxed it to about zero stress. Such a glass can still settle further, and a deposited film can be more porous, less pure or crystalline.", "atoms_in_a_cell": {"Si": 25, "Ta": 75}, "in_r²SCAN_without_spin": {"density_g_cm3": 13.92, "one_cell's_rough_bulk_modulus_GPa": 210, "states_at_the_Fermi_level_per_eV_and_atom": 0.59, "mean_Bader_charges_e": {"Si": -1.31, "Ta": 0.44}}}, "over_the_voids": {"solution_energy_eV": {"count": 6, "mean": {"r²SCAN": -0.7, "PBEsol": -0.74, "RPBE": -0.63}, "r²SCAN's_range": [-1.34, 0.21], "r²SCAN's_standard_error": 0.24, "methods'_agreement_beyond_0.05_eV": {"on_each_member's_sign": {"agree": 6, "disagree": 0}, "on_each_pair's_order": {"agree": 14, "disagree": 0, "too_close_to_tell": 1}}}, "barrier_eV": {"count": 6, "mean": {"r²SCAN": 1.44, "PBEsol": 1.39, "RPBE": 1.3}, "r²SCAN's_range": [0.62, 1.84], "r²SCAN's_standard_error": 0.18, "methods'_agreement_beyond_0.05_eV": {"on_each_member's_sign": {"agree": 6, "disagree": 0}, "on_each_pair's_order": {"agree": 13, "disagree": 0, "too_close_to_tell": 2}}}, "top_over_the_element_eV": {"count": 6, "mean": {"r²SCAN": 0.74, "PBEsol": 0.65, "RPBE": 0.67}, "r²SCAN's_range": [0.02, 1.2], "r²SCAN's_standard_error": 0.18, "methods'_agreement_beyond_0.05_eV": {"on_each_member's_sign": {"agree": 5, "disagree": 0, "too_close_to_tell": 1}, "on_each_pair's_order": {"agree": 13, "disagree": 0, "too_close_to_tell": 2}}}}, "voids": [{"cell": 1, "solution_energy_eV": {"r²SCAN": -1.24, "PBEsol": -1.28, "RPBE": -1.13}, "barrier_eV": {"r²SCAN": 1.84, "PBEsol": 1.81, "RPBE": 1.65}, "top_over_the_element_eV": {"r²SCAN": 0.6, "PBEsol": 0.53, "RPBE": 0.52}, "end_over_start_eV": {"r²SCAN": 0.94, "PBEsol": 0.97, "RPBE": 0.82}, "log10_of_the_hop's_rate_per_s": {"100 °C": {"r²SCAN": -12.0, "PBEsol": -11.5, "RPBE": -9.4, "spread": 2.6}, "400 °C": {"r²SCAN": -0.6, "PBEsol": -0.4, "RPBE": 0.8, "spread": 1.4}}, "in_r²SCAN": {"start's_distance_from_the_void_Å": 0.2, "at_the_start": {"neighbours": {"Si": {"count": 2, "shortest_Å": 2.21, "mean_Å": 2.27}, "Ta": {"count": 6, "shortest_Å": 2.34, "mean_Å": 2.37}}, "charge_e": -1.55, "volume_Å³": 11.2, "moment_μB": 0.0, "atoms_near": "Si -1.80 0.53 -1.17; Si 1.08 1.23 1.65; Ta 2.30 0.24 -0.34; Ta 0.17 -0.85 -2.18; Ta 0.36 -1.28 1.95; Ta -1.51 1.16 1.41; Ta 0.32 2.24 -0.81; Ta -1.42 -1.96 -0.14; Ta 1.12 -3.12 -0.51"}, "host_atoms_displaced_over_1_Å_at_the_start": {}, "rise_in_the_cell's_pressure_on_insertion_GPa": 0.41, "estimated_change_at_a_relaxed_volume_eV": {"solution_energy": 0.0, "barrier": -0.02}, "at_the_top": {"neighbours": {"Si": {"count": 1, "shortest_Å": 2.23, "mean_Å": 2.23}, "Ta": {"count": 5, "shortest_Å": 2.17, "mean_Å": 2.25}}, "charge_e": -1.36, "volume_Å³": 11.2, "moment_μB": 0.0, "atoms_near": "Ta 0.12 -2.12 -0.44; Ta -0.42 0.07 2.14; Ta 1.44 1.68 -0.10; Si 1.65 -0.37 -1.46; Ta -0.82 0.39 -2.05; Ta -2.30 -0.80 -0.01; Ta 2.72 -0.92 0.96; Si 0.22 2.64 1.89; Si -2.72 1.82 -0.97"}, "moving_most_across_the_top": "the guest", "at_the_end": {"neighbours": {"Ta": {"count": 6, "shortest_Å": 2.15, "mean_Å": 2.23}}, "charge_e": -1.62, "volume_Å³": 11.0, "moment_μB": 0.0}, "jump_Å": 2.78, "neighbours_left_behind": 6, "other_atoms_that_moved_over_1_Å": [], "band": [[0.0, 0.0], [0.5, 0.28], [1.1, 1.1], [1.6, 1.82], [2.1, 1.62], [2.2, 1.66], [2.5, 1.51], [2.7, 1.14], [2.8, 0.94]], "other_bands'_tops_eV": ["1.92", "1.92", "1.92", "1.92", "2.19 (unfinished)"], "moved_with_spin": false, "rise_in_the_cell's_pressure_from_start_to_top_GPa": 0.6}}, {"cell": 1, "solution_energy_eV": {"r²SCAN": 0.21, "PBEsol": 0.18, "RPBE": 0.21}, "barrier_eV": {"r²SCAN": 0.62, "PBEsol": 0.53, "RPBE": 0.56}, "top_over_the_element_eV": {"r²SCAN": 0.82, "PBEsol": 0.71, "RPBE": 0.78}, "end_over_start_eV": {"r²SCAN": -0.42, "PBEsol": -0.38, "RPBE": -0.4}, "log10_of_the_hop's_rate_per_s": {"100 °C": {"r²SCAN": 4.6, "PBEsol": 5.7, "RPBE": 5.3, "spread": 1.1}, "400 °C": {"r²SCAN": 8.5, "PBEsol": 9.2, "RPBE": 8.9, "spread": 0.7}}, "in_r²SCAN": {"start's_distance_from_the_void_Å": 0.5, "at_the_start": {"neighbours": {"Si": {"count": 2, "shortest_Å": 2.03, "mean_Å": 2.05}, "Ta": {"count": 5, "shortest_Å": 2.2, "mean_Å": 2.39}}, "charge_e": -1.91, "volume_Å³": 12.2, "moment_μB": 0.0, "atoms_near": "Si -2.03 -0.12 0.08; Si 1.51 0.22 1.40; Ta 0.53 2.13 -0.10; Ta -0.31 -2.07 0.91; Ta -0.60 -0.45 -2.29; Ta 2.05 -0.52 -1.19; Ta -1.04 0.28 2.40; Si 0.44 -2.68 -1.43; Ta -2.17 2.38 -0.92"}, "host_atoms_displaced_over_1_Å_at_the_start": {}, "rise_in_the_cell's_pressure_on_insertion_GPa": 0.67, "estimated_change_at_a_relaxed_volume_eV": {"solution_energy": -0.01, "barrier": -0.01}, "at_the_top": {"neighbours": {"Ta": {"count": 5, "shortest_Å": 2.13, "mean_Å": 2.32}}, "charge_e": -1.19, "volume_Å³": 11.2, "moment_μB": 0.0, "atoms_near": "Ta 0.58 1.43 1.47; Ta -0.77 -1.61 -1.20; Ta -0.38 1.65 -1.70; Ta 1.96 -1.39 0.07; Ta -2.08 1.30 0.45; Si 2.15 1.12 -0.64; Si -1.94 -1.13 1.38; Si 1.33 -0.74 2.71; Ta 1.32 -0.34 -2.95; Si -2.81 -0.14 -1.63; Si -0.59 3.46 0.24"}, "moving_most_across_the_top": "the guest", "at_the_end": {"neighbours": {"Si": {"count": 1, "shortest_Å": 1.97, "mean_Å": 1.97}, "Ta": {"count": 5, "shortest_Å": 2.15, "mean_Å": 2.21}}, "charge_e": -1.95, "volume_Å³": 11.7, "moment_μB": 0.0}, "jump_Å": 2.5, "neighbours_left_behind": 4, "other_atoms_that_moved_over_1_Å": [], "band": [[0.0, 0.0], [0.3, 0.08], [0.7, 0.31], [1.2, 0.44], [1.7, 0.64], [2.0, 0.36], [2.3, -0.19], [2.5, -0.42]], "other_bands'_tops_eV": ["0.64", "0.75", "0.75", "0.82", "0.82"], "moved_with_spin": false, "rise_in_the_cell's_pressure_from_start_to_top_GPa": 0.19}}, {"cell": 2, "solution_energy_eV": {"r²SCAN": -0.27, "PBEsol": -0.38, "RPBE": -0.25}, "barrier_eV": {"r²SCAN": 1.46, "PBEsol": 1.43, "RPBE": 1.28}, "top_over_the_element_eV": {"r²SCAN": 1.2, "PBEsol": 1.05, "RPBE": 1.03}, "end_over_start_eV": {"r²SCAN": 0.19, "PBEsol": 0.27, "RPBE": 0.1}, "log10_of_the_hop's_rate_per_s": {"100 °C": {"r²SCAN": -6.9, "PBEsol": -6.4, "RPBE": -4.4, "spread": 2.5}, "400 °C": {"r²SCAN": 2.2, "PBEsol": 2.5, "RPBE": 3.6, "spread": 1.4}}, "host_settled_by_eV": {"r²SCAN": 0.09}, "in_r²SCAN": {"start's_distance_from_the_void_Å": 0.6, "at_the_start": {"neighbours": {"Si": {"count": 2, "shortest_Å": 2.01, "mean_Å": 2.05}, "Ta": {"count": 5, "shortest_Å": 2.27, "mean_Å": 2.43}}, "charge_e": -1.88, "volume_Å³": 12.2, "moment_μB": 0.0, "atoms_near": "Si 1.08 1.69 0.17; Si -2.06 -0.13 -0.28; Ta -0.76 -0.85 1.97; Ta -0.51 1.01 -2.07; Ta 2.25 -0.71 0.70; Ta -0.56 -2.25 -0.87; Si 1.63 -0.59 -1.90; Ta -1.30 2.05 0.88; Si 0.98 -2.94 1.17; Ta 1.07 1.28 3.03"}, "host_atoms_displaced_over_1_Å_at_the_start": {}, "rise_in_the_cell's_pressure_on_insertion_GPa": 0.37, "estimated_change_at_a_relaxed_volume_eV": {"solution_energy": 0.0, "barrier": -0.02}, "at_the_top": {"neighbours": {"Si": {"count": 2, "shortest_Å": 2.11, "mean_Å": 2.12}, "Ta": {"count": 4, "shortest_Å": 2.14, "mean_Å": 2.39}}, "charge_e": -1.44, "volume_Å³": 11.9, "moment_μB": 0.0, "atoms_near": "Si -1.68 0.69 1.08; Si 2.02 0.49 -0.46; Ta -0.59 -1.92 0.73; Ta -0.22 2.06 -0.70; Ta 0.45 -1.01 -2.04; Ta -2.56 0.13 -1.39; Ta 2.16 -2.17 0.13; Si 1.21 2.27 1.80; Ta -0.43 0.14 3.33; Si -0.92 1.20 -3.09; Si 1.21 -1.92 2.64; Ta 2.76 0.21 2.22"}, "moving_most_across_the_top": "the guest", "at_the_end": {"neighbours": {"Si": {"count": 1, "shortest_Å": 2.33, "mean_Å": 2.33}, "Ta": {"count": 6, "shortest_Å": 2.12, "mean_Å": 2.36}}, "charge_e": -1.51, "volume_Å³": 11.7, "moment_μB": 0.0}, "jump_Å": 3.66, "neighbours_left_behind": 5, "other_atoms_that_moved_over_1_Å": ["Si 1.6"], "band": [[0.0, 0.0], [0.1, 0.18], [0.8, 0.64], [1.6, 0.4], [1.8, 1.53], [2.8, 1.21], [3.7, 0.25]], "other_bands'_tops_eV": ["2.37", "2.37", "1.70 (unfinished)", "1.70 (unfinished)", "2.00 (unfinished)"], "proposed_paths_that_gave_no_band": 1, "moved_with_spin": false, "rise_in_the_cell's_pressure_from_start_to_top_GPa": 0.47}}, {"cell": 2, "solution_energy_eV": {"r²SCAN": -0.62, "PBEsol": -0.65, "RPBE": -0.55}, "barrier_eV": {"r²SCAN": 1.79, "PBEsol": 1.67, "RPBE": 1.6}, "top_over_the_element_eV": {"r²SCAN": 1.17, "PBEsol": 1.02, "RPBE": 1.05}, "end_over_start_eV": {"r²SCAN": -0.01, "PBEsol": 0.01, "RPBE": -0.04}, "log10_of_the_hop's_rate_per_s": {"100 °C": {"r²SCAN": -11.3, "PBEsol": -9.7, "RPBE": -8.7, "spread": 2.6}, "400 °C": {"r²SCAN": -0.3, "PBEsol": 0.6, "RPBE": 1.2, "spread": 1.5}}, "host_settled_by_eV": {"r²SCAN": 0.09}, "in_r²SCAN": {"start's_distance_from_the_void_Å": 0.3, "at_the_start": {"neighbours": {"Si": {"count": 2, "shortest_Å": 2.02, "mean_Å": 2.09}, "Ta": {"count": 6, "shortest_Å": 2.23, "mean_Å": 2.46}}, "charge_e": -1.88, "volume_Å³": 12.1, "moment_μB": 0.0, "atoms_near": "Si 1.19 -0.83 -1.41; Si 0.33 0.38 2.10; Ta -2.03 -0.33 0.86; Ta -0.22 1.44 -1.77; Ta 2.19 0.78 0.42; Ta 0.46 -2.19 0.98; Ta -1.34 -1.42 -1.67; Ta 0.08 2.78 0.66; Si -2.54 2.23 0.47"}, "host_atoms_displaced_over_1_Å_at_the_start": {}, "rise_in_the_cell's_pressure_on_insertion_GPa": 0.47, "estimated_change_at_a_relaxed_volume_eV": {"solution_energy": -0.01, "barrier": -0.01}, "at_the_top": {"neighbours": {"Si": {"count": 1, "shortest_Å": 2.27, "mean_Å": 2.27}, "Ta": {"count": 5, "shortest_Å": 2.15, "mean_Å": 2.45}}, "charge_e": -1.08, "volume_Å³": 11.3, "moment_μB": 0.0, "atoms_near": "Ta -1.18 -1.28 1.26; Ta 1.13 0.87 -1.62; Si -1.54 1.46 0.81; Ta -0.35 -2.01 -1.40; Ta 1.03 2.17 0.85; Si 1.22 -0.27 2.27; Si 2.12 -1.48 -0.98; Ta -2.71 0.15 -1.12; Ta 3.19 0.25 0.71; Ta -1.30 2.60 -1.70; Ta 1.40 -2.94 1.30"}, "moving_most_across_the_top": "the guest", "at_the_end": {"neighbours": {"Si": {"count": 1, "shortest_Å": 2.28, "mean_Å": 2.28}, "Ta": {"count": 6, "shortest_Å": 2.18, "mean_Å": 2.35}}, "charge_e": -1.6, "volume_Å³": 12.1, "moment_μB": 0.0}, "jump_Å": 2.43, "neighbours_left_behind": 5, "other_atoms_that_moved_over_1_Å": [], "band": [[0.0, 0.0], [0.2, 0.3], [0.7, 1.4], [1.2, 1.9], [1.8, 1.18], [2.2, 0.23], [2.4, 0.03]], "other_bands'_tops_eV": ["1.90", "1.94", "1.94", "1.94", "1.96"], "moved_with_spin": false, "rise_in_the_cell's_pressure_from_start_to_top_GPa": 0.32}}, {"cell": 3, "solution_energy_eV": {"r²SCAN": -1.34, "PBEsol": -1.32, "RPBE": -1.19}, "barrier_eV": {"r²SCAN": 1.37, "PBEsol": 1.41, "RPBE": 1.24}, "top_over_the_element_eV": {"r²SCAN": 0.02, "PBEsol": 0.09, "RPBE": 0.05}, "end_over_start_eV": {"r²SCAN": 0.95, "PBEsol": 0.97, "RPBE": 0.82}, "log10_of_the_hop's_rate_per_s": {"100 °C": {"r²SCAN": -5.6, "PBEsol": -6.1, "RPBE": -3.8, "spread": 2.3}, "400 °C": {"r²SCAN": 2.9, "PBEsol": 2.6, "RPBE": 3.9, "spread": 1.3}}, "in_r²SCAN": {"start's_distance_from_the_void_Å": 0.7, "at_the_start": {"neighbours": {"Ta": {"count": 8, "shortest_Å": 2.28, "mean_Å": 2.47}}, "charge_e": -1.56, "volume_Å³": 12.0, "moment_μB": 0.0, "atoms_near": "Ta -1.85 -1.32 0.25; Ta -1.20 1.42 -1.34; Ta 0.96 2.00 0.70; Ta 1.12 -2.02 0.31; Ta 0.67 -0.36 2.47; Ta -0.41 -1.23 -2.26; Ta 1.94 0.22 -1.78; Ta -1.64 1.18 1.78; Si 2.95 0.15 0.67; Si -2.79 -0.51 -1.98; Si 1.04 2.78 -1.87"}, "host_atoms_displaced_over_1_Å_at_the_start": {}, "rise_in_the_cell's_pressure_on_insertion_GPa": 0.47, "estimated_change_at_a_relaxed_volume_eV": {"solution_energy": -0.01, "barrier": -0.01}, "at_the_top": {"neighbours": {"Ta": {"count": 6, "shortest_Å": 2.15, "mean_Å": 2.35}}, "charge_e": -1.43, "volume_Å³": 11.8, "moment_μB": 0.0, "atoms_near": "Ta -1.01 0.02 -1.90; Ta 0.98 -1.14 1.55; Ta -1.71 -0.07 1.40; Ta 1.74 1.04 -0.92; Ta 1.28 -1.96 -1.28; Ta -1.44 2.22 -0.39; Ta -0.84 -2.89 0.28; Ta 0.59 2.65 1.67; Si -3.19 0.10 -0.74; Si 2.68 1.00 1.64"}, "moving_most_across_the_top": "the guest", "at_the_end": {"neighbours": {"Ta": {"count": 6, "shortest_Å": 2.14, "mean_Å": 2.26}}, "charge_e": -1.65, "volume_Å³": 12.0, "moment_μB": 0.0}, "jump_Å": 2.12, "neighbours_left_behind": 4, "other_atoms_that_moved_over_1_Å": [], "band": [[0.0, 0.0], [0.2, 0.12], [0.6, 0.24], [0.8, 0.66], [1.3, 1.43], [1.9, 1.19], [2.1, 1.05]], "other_bands'_tops_eV": ["1.43", "1.58 (unfinished)", "1.62 (unfinished)", "1.93 (unfinished)", "1.93 (unfinished)"], "moved_with_spin": false, "rise_in_the_cell's_pressure_from_start_to_top_GPa": 0.4}}, {"cell": 3, "solution_energy_eV": {"r²SCAN": -0.94, "PBEsol": -0.96, "RPBE": -0.87}, "barrier_eV": {"r²SCAN": 1.56, "PBEsol": 1.47, "RPBE": 1.46}, "top_over_the_element_eV": {"r²SCAN": 0.62, "PBEsol": 0.51, "RPBE": 0.59}, "end_over_start_eV": {"r²SCAN": 1.09, "PBEsol": 0.98, "RPBE": 1.07}, "log10_of_the_hop's_rate_per_s": {"100 °C": {"r²SCAN": -8.2, "PBEsol": -7.0, "RPBE": -6.9, "spread": 1.3}, "400 °C": {"r²SCAN": 1.5, "PBEsol": 2.1, "RPBE": 2.2, "spread": 0.7}}, "in_r²SCAN": {"start's_distance_from_the_void_Å": 0.6, "at_the_start": {"neighbours": {"Ta": {"count": 6, "shortest_Å": 2.22, "mean_Å": 2.31}}, "charge_e": -1.52, "volume_Å³": 11.4, "moment_μB": 0.0, "atoms_near": "Ta -2.00 -0.56 0.80; Ta 1.89 1.15 0.17; Ta 0.66 -1.89 1.06; Ta -0.73 2.06 -0.69; Ta -1.14 -0.97 -1.88; Ta -0.01 1.02 2.27; Si 0.85 0.52 -2.31; Ta 1.72 -1.96 -1.72; Si 3.17 -1.08 0.15; Si -2.31 2.01 1.39"}, "host_atoms_displaced_over_1_Å_at_the_start": {}, "rise_in_the_cell's_pressure_on_insertion_GPa": 0.59, "estimated_change_at_a_relaxed_volume_eV": {"solution_energy": -0.01, "barrier": -0.01}, "at_the_top": {"neighbours": {"Si": {"count": 1, "shortest_Å": 2.14, "mean_Å": 2.14}, "Ta": {"count": 6, "shortest_Å": 2.23, "mean_Å": 2.49}}, "charge_e": -1.34, "volume_Å³": 12.0, "moment_μB": 0.0, "atoms_near": "Si 0.40 -0.02 -2.10; Ta 1.11 1.12 1.57; Ta -1.75 -1.06 -1.00; Ta -1.41 1.96 0.53; Ta 1.06 -2.14 -0.73; Ta 2.49 0.55 -0.77; Ta 0.00 -1.86 2.06; Si 2.50 -1.12 1.25; Ta 0.28 2.63 -1.54; Ta -2.47 -0.52 1.79; Ta -2.01 1.19 -2.63"}, "moving_most_across_the_top": "the guest", "at_the_end": {"neighbours": {"Si": {"count": 1, "shortest_Å": 2.12, "mean_Å": 2.12}, "Ta": {"count": 7, "shortest_Å": 2.27, "mean_Å": 2.47}}, "charge_e": -1.56, "volume_Å³": 12.0, "moment_μB": 0.0}, "jump_Å": 2.15, "neighbours_left_behind": 3, "other_atoms_that_moved_over_1_Å": ["Si 1.7", "Ta 1.2", "Ta 1.0"], "band": [[0.0, 0.0], [0.4, 0.24], [0.8, 0.89], [1.4, 1.52], [2.0, 1.37], [2.2, 1.21], [2.1, 1.02]], "other_bands'_tops_eV": ["2.51", "2.52", "2.74", "2.48 (unfinished)", "2.52 (unfinished)"], "moved_with_spin": false, "rise_in_the_cell's_pressure_from_start_to_top_GPa": 0.15}}], "run_times": ["a search for paths on the learned potential PET-MAD-S 1.6 (101 atoms): 1,980 s on 16 vCPUs (AMD EPYC).", "r²SCAN relaxations and elastic bands in our DFT code, for a guest in a void, 13 runs (101 atoms): 49 to 200 s each on one H100.", "searches for saddles and their ends with a learned potential, and not DFT, 6 runs (101 atoms): 65 to 196 s each on one shared H100.", "searches for lower electronic states, and single points in r²SCAN, PBEsol and RPBE, in our DFT code, 9 runs (100 to 101 atoms): 50 to 141 s each on one H100.", "a search for paths on the learned potential PET-MAD-S 1.6 (101 atoms): 1,139 s on 4 vCPUs (AMD EPYC).", "r²SCAN relaxation of an element's crystal in our DFT code (12 atoms): 8 s on 8 vCPUs (AMD EPYC).", "PBEsol relaxation of an element's crystal in our DFT code (12 atoms): 7 s on 8 vCPUs (AMD EPYC).", "RPBE relaxation of an element's crystal in our DFT code (12 atoms): 7 s on 8 vCPUs (AMD EPYC).", "searches for lower electronic states, and single points in r²SCAN, PBEsol and RPBE, in our DFT code, 2 runs (100 atoms): 44 to 47 s each on one H200."]}